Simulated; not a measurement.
{"formula": "Sb4As2Se3", "space_group": "C2/m", "property": "phonon spectrum", "method": {"name": "harmonic phonons by finite displacements in r²SCAN+rVV10", "program": "Our DFT code for the forces and phonopy 4.13 for the interpolation, with our own scripts for the force constants and sums", "known_error": "In our tests of r²SCAN, 11 of 136 crystals with a measured structure had an imaginary mode, and in 7 crystals whose lowest mode was at 20i to 73i cm⁻¹, VASP's lay within 9 cm⁻¹ of it."}, "notes": ["The force constants are from frozen waves at 6 distinct wavevectors, on a superlattice that is at least 7 Å across.", "The electrons are smeared by 0.15 eV, which weakens any anomaly that comes from the Fermi surface.", "The zone's boundary is listed only where a wave doubles the cell.", "In a metal an imaginary mode can depend on the functional: in our test on a compound without moments, one of about 70i cm⁻¹ in r²SCAN was a real 75 in PBEsol.", "The k-points can move a metal's low modes far: in our tests a denser mesh raised one by half in one metal, and made a large imaginary one real in another.", "The dispersion's lines are in the reciprocal axes of the conventional cell, and run from Γ up to the wave that doubles the primitive cell. A point with * is interpolated, which is least sure for the lowest branches, and can make a real mode imaginary. On a superlattice under 10 Å across, a low mode with * can be off by half or more, as one was in our test of HfVGe.", "A negative frequency is an imaginary one.", "Wavevectors q are in the reciprocal axes of the conventional cell.", "The values leave out spin–orbit coupling."], "caution": "Some of these results are doubtful; see the notes after them.", "values": {"has_imaginary_modes": true, "most_imaginary_frequency_cm-1": -71, "most_imaginary_at": "Γ", "highest_frequency_cm-1": 213, "optical_frequencies_at_gamma_cm-1": [-71, 46, 49, 54, 61, 64, 66, 71, 83, 92, 94, 108, 117, 128, 131, 138, 145, 146, 163, 170, 179, 188, 207, 207], "frequencies_at_zone_boundary_cm-1": {"q = (1, 0, 1/2)": [-61, 35, 41, 43, 45, 52, 55, 55, 57, 60, 70, 72, 98, 101, 104, 123, 136, 137, 138, 144, 157, 163, 170, 172, 197, 208, 208], "q = (1, 0, 0)": [8, 26, 33, 42, 47, 51, 53, 55, 56, 58, 91, 93, 94, 99, 99, 114, 138, 139, 140, 144, 154, 166, 169, 173, 198, 207, 209], "q = (0, 0, 1/2)": [16, 23, 36, 38, 42, 54, 55, 68, 68, 72, 78, 93, 99, 99, 99, 118, 131, 138, 141, 151, 155, 166, 170, 183, 187, 207, 208], "q = (1/2, 1/2, 1/2)": [20, 45, 56, 63, 66, 68, 76, 77, 78, 81, 83, 91, 94, 95, 103, 114, 130, 133, 143, 148, 152, 160, 165, 172, 174, 178, 182], "q = (1/2, 1/2, 0)": [23, 46, 57, 59, 64, 67, 70, 78, 79, 79, 83, 89, 99, 104, 105, 112, 132, 136, 140, 144, 151, 159, 169, 172, 176, 180, 181]}, "dispersion_cm-1": {"(ζ, 0, 0)": {"ζ = 0": [-71, 0, 0, 0, 46, 49, 54, 61, 64, 66, 71, 83, 92, 94, 108, 117, 128, 131, 138, 145, 146, 163, 170, 179, 188, 207, 207], "ζ = 1/2*": [25, 31, 40, 46, 48, 52, 53, 56, 66, 70, 80, 80, 83, 96, 97, 112, 134, 135, 139, 139, 155, 165, 169, 173, 192, 206, 208], "ζ = 1": [8, 26, 33, 42, 47, 51, 53, 55, 56, 58, 91, 93, 94, 99, 99, 114, 138, 139, 140, 144, 154, 166, 169, 173, 198, 207, 209]}, "(0, ζ, 0)": {"ζ = 0": [-71, 0, 0, 0, 46, 49, 54, 61, 64, 66, 71, 83, 92, 94, 108, 117, 128, 131, 138, 145, 146, 163, 170, 179, 188, 207, 207], "ζ = 1/2*": [36, 40, 58, 63, 64, 72, 73, 78, 80, 80, 85, 90, 96, 99, 103, 110, 128, 135, 139, 147, 152, 156, 169, 172, 174, 181, 183], "ζ = 1": [8, 26, 33, 42, 47, 51, 53, 55, 56, 58, 91, 93, 94, 99, 99, 114, 138, 139, 140, 144, 154, 166, 169, 173, 198, 207, 209]}, "(0, 0, ζ)": {"ζ = 0": [-71, 0, 0, 0, 46, 49, 54, 61, 64, 66, 71, 83, 92, 94, 108, 117, 128, 131, 138, 145, 146, 163, 170, 179, 188, 207, 207], "ζ = 1/4*": [9, 14, 23, 31, 44, 44, 55, 61, 69, 71, 74, 83, 88, 96, 108, 113, 130, 131, 138, 143, 162, 164, 170, 180, 188, 207, 208], "ζ = 1/2": [16, 23, 36, 38, 42, 54, 55, 68, 68, 72, 78, 93, 99, 99, 99, 118, 131, 138, 141, 151, 155, 166, 170, 183, 187, 207, 208]}}, "density_of_states": {"bin_width_cm-1": 20, "percent_of_modes": [1, 6, 13, 14, 13, 11, 10, 10, 12, 6, 2], "percent_imaginary": 1.1}, "mean_frequency_cm-1": null, "zero_point_energy_meV_per_atom": null, "vibrational_entropy_J_per_K_mol_atoms": null, "isochoric_heat_capacity_J_per_K_mol_atoms": null}, "structure": {"cell": {"a": 14.017, "b": 3.977, "c": 10.52, "beta": 121.88}, "sites": [["Sb", "4i", 0.184, 0, 0.32], ["Sb", "4i", 0.3969, 0, 0.1053], ["As", "4i", 0.4042, 0, 0.5988], ["Se", "2a", 0, 0, 0], ["Se", "4i", 0.1896, 0, 0.8053]], "relaxed_in": "r²SCAN+rVV10", "starting_structure": "a calculated one from the Alexandria database"}, "ground_state": {"method": "r²SCAN+rVV10", "program": "our DFT code", "energy_above_hull_meV_per_atom": 76, "magnetic_order": "none"}, "notes_on_the_results": {"notes": ["The imaginary modes weren't calculated again with more k-points, although too few can make one where the bands are steep.", "There are imaginary modes at 2 of the 6 wavevectors that were calculated. The lowest calculated mode is 71i cm⁻¹ at Γ. It has 51% of its kinetic energy on Sb, 36% on Se and 13% on As. Se moves furthest. So the crystal, as calculated, would distort at 0 K, unless zero-point motion prevents it. Heat can make such a structure stable, which harmonic phonons can't show.", "The sums over the modes don't count as values, since they need every mode to be real. With every imaginary mode, which is 1.1% of all, taken as a real one of the same size, the sums over the zone give a mean frequency of 108 cm⁻¹, a zero-point energy of 20.1 meV per atom, and at 298 K an entropy of 44.9 and a heat capacity of 24.3 J/(K·mol of atoms).", "It's calculated as a metal, without LO–TO splitting, so if the real crystal has a gap, the top of each band of modes may be too low.", "The remaining notes are on the crystal's structure and ground state.", "The crystal's relaxation moved far from the starting structure.", "The ground state's bands, in r²SCAN+rVV10, touch or overlap only slightly, and that functional can close a real gap."]}, "run_times": {"this_property": ["Our DFT code, r²SCAN+rVV10 single point, 81 runs: from 21 s (9 atoms, 256 k-points) to 88 s (18 atoms, 128 k-points) on 16 vCPUs (AMD EPYC), summing to 62 min.", "phonopy, phonon spectrum and thermal properties from given force constants (9 atoms): 2 s on 4 vCPUs (Intel Xeon).", "phonopy, phonon density of states from given force constants (9 atoms): 2 s on 4 vCPUs (Intel Xeon).", "phonopy, phonon dispersion from given force constants (9 atoms): 1 s on 4 vCPUs (Intel Xeon).", "Together these used 17 vCPU-hours."]}}